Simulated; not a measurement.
{"series": "recombinative desorption, as the reaction changes (crystal: Si; face: (001)-2×1; cover of the other sites: H; site: two neighbouring top atoms that aren't dimerised, of which only the first reacts; site's atoms: Ge and Ge)", "what_changes": "the reaction", "about": "These values are gathered from the members' own records, and the series may have further members that aren't given here. A pair of members is compared in the methods that have both. The methods disagree on it if two put it in opposite orders, each by more than any stated margin, and it's otherwise too close to tell if one is within that margin. Signs are counted likewise. A percentage is null where the mean size is within the margin. Agreement between methods doesn't show that they're right.", "quantities": [{"quantity": "the barrier from the lowest earlier minimum on the surface to the saddle, in eV", "methods_and_checks": ["Plane-wave PAW DFT on slabs in the DFT code, with no zero-point terms. A learned potential proposed the structures, r²SCAN+rVV10 converged them, and any other method is a single point on those. This sort of step missed our check against measurements. Against 6 measured barriers to the desorption of H₂ from Si, Ge and diamond, and of HCl and HBr from Ge, with zero-point terms added and the lowest of our mechanisms for each, r²SCAN+rVV10 was off by 0.33 eV on average (15% of their mean size), and too high in 4. On the same structures the error was 0.34 eV (15%) in HSE06-D3(BJ), 0.43 eV (19%) in rev-vdW-DF2, 0.49 eV (21%) in RPBE. Of 8 differences over 0.3 eV between those cases, r²SCAN+rVV10 had the right sign in 8, and was off by 0.63 eV (39%) on average. Most of the references rest on desorption peaks with an assumed prefactor, and are uncertain by about 15%. The largest misses, on diamond, are each for one mechanism. RPBE has no dispersion term, so can put a state that dispersion binds, as it does a large adsorbed molecule, far too high. The methods' agreement is therefore also counted without it. A value “on a cluster” is a hybrid's on the slab, corrected to the named method on a cluster that is cut from it, and so isn't independent of that hybrid's."], "members": [{"member": "Cl* + H* → HCl(g), with both atoms from the first of two neighbouring top atoms that aren't dimerised (GeH–Cl and GeH–H)", "r²SCAN+rVV10": 1.89, "CCSD(T) on a cluster": 2.16, "HSE06-D3(BJ)": 1.99, "rev-vdW-DF2": 1.67, "RPBE": 1.61, "ωB97M-V": 2.19}, {"member": "H* + H* → H₂(g), with both atoms from the first of two neighbouring top atoms that aren't dimerised (GeH–H and GeH–H)", "note": "Its own record lists a doubt.", "r²SCAN+rVV10": 1.67, "CCSD(T) on a cluster": 1.8, "HSE06-D3(BJ)": 1.73, "rev-vdW-DF2": 1.53, "RPBE": 1.59, "ωB97M-V": 1.8}], "agreement": {"margin": 0.03, "all methods but CCSD(T) on a cluster and RPBE": {"on_each_member's_sign": {"agree": 2, "disagree": 0}, "on_each_pair's_order": {"agree": 1, "disagree": 0}}, "all methods": {"on_each_member's_sign": {"agree": 2, "disagree": 0}, "on_each_pair's_order": {"agree": 0, "disagree": 0, "too_close_to_tell": 1}}, "HSE06-D3(BJ) against r²SCAN+rVV10": {"on_each_member's_sign": {"agree": 2, "disagree": 0}, "on_each_pair's_order": {"agree": 1, "disagree": 0}, "mean_difference": 0.08, "mean_absolute_difference_as_percent_of_the_mean_size": 4.5, "mean_absolute_difference_in_changes_between_members_as_percent_of_their_mean_size": 18.2}, "rev-vdW-DF2 against r²SCAN+rVV10": {"on_each_member's_sign": {"agree": 2, "disagree": 0}, "on_each_pair's_order": {"agree": 1, "disagree": 0}, "mean_difference": -0.18, "mean_absolute_difference_as_percent_of_the_mean_size": 10.1, "mean_absolute_difference_in_changes_between_members_as_percent_of_their_mean_size": 36.4}, "ωB97M-V against r²SCAN+rVV10": {"on_each_member's_sign": {"agree": 2, "disagree": 0}, "on_each_pair's_order": {"agree": 1, "disagree": 0}, "mean_difference": 0.215, "mean_absolute_difference_as_percent_of_the_mean_size": 12.1, "mean_absolute_difference_in_changes_between_members_as_percent_of_their_mean_size": 77.3}, "CCSD(T) on a cluster against r²SCAN+rVV10": {"on_each_member's_sign": {"agree": 2, "disagree": 0}, "on_each_pair's_order": {"agree": 1, "disagree": 0}, "mean_difference": 0.2, "mean_absolute_difference_as_percent_of_the_mean_size": 11.2, "mean_absolute_difference_in_changes_between_members_as_percent_of_their_mean_size": 63.6}, "RPBE against r²SCAN+rVV10": {"on_each_member's_sign": {"agree": 2, "disagree": 0}, "on_each_pair's_order": {"agree": 0, "disagree": 0, "too_close_to_tell": 1}, "mean_difference": -0.18, "mean_absolute_difference_as_percent_of_the_mean_size": 10.1, "mean_absolute_difference_in_changes_between_members_as_percent_of_their_mean_size": 90.9}}}, {"quantity": "the largest rise on the whole way from the reactants to the products, any desorption included, in eV", "methods_and_checks": ["Plane-wave PAW DFT on slabs in the DFT code, with no zero-point terms. A learned potential proposed the structures, r²SCAN+rVV10 converged them, and any other method is a single point on those. This sort of step missed our check against measurements. Against 6 measured barriers to the desorption of H₂ from Si, Ge and diamond, and of HCl and HBr from Ge, with zero-point terms added and the lowest of our mechanisms for each, r²SCAN+rVV10 was off by 0.33 eV on average (15% of their mean size), and too high in 4. On the same structures the error was 0.34 eV (15%) in HSE06-D3(BJ), 0.43 eV (19%) in rev-vdW-DF2, 0.49 eV (21%) in RPBE. Of 8 differences over 0.3 eV between those cases, r²SCAN+rVV10 had the right sign in 8, and was off by 0.63 eV (39%) on average. Most of the references rest on desorption peaks with an assumed prefactor, and are uncertain by about 15%. The largest misses, on diamond, are each for one mechanism. RPBE has no dispersion term, so can put a state that dispersion binds, as it does a large adsorbed molecule, far too high. The methods' agreement is therefore also counted without it. A value “on a cluster” is a hybrid's on the slab, corrected to the named method on a cluster that is cut from it, and so isn't independent of that hybrid's."], "members": [{"member": "Cl* + H* → HCl(g), with both atoms from the first of two neighbouring top atoms that aren't dimerised (GeH–Cl and GeH–H)", "r²SCAN+rVV10": 1.89, "CCSD(T) on a cluster": 2.16, "HSE06-D3(BJ)": 1.99, "rev-vdW-DF2": 1.67, "RPBE": 1.61, "ωB97M-V": 2.19}, {"member": "H* + H* → H₂(g), with both atoms from the first of two neighbouring top atoms that aren't dimerised (GeH–H and GeH–H)", "note": "Its own record lists a doubt.", "r²SCAN+rVV10": 1.67, "CCSD(T) on a cluster": 1.8, "HSE06-D3(BJ)": 1.73, "rev-vdW-DF2": 1.53, "RPBE": 1.59, "ωB97M-V": 1.8}], "agreement": {"margin": 0.03, "all methods but CCSD(T) on a cluster and RPBE": {"on_each_member's_sign": {"agree": 2, "disagree": 0}, "on_each_pair's_order": {"agree": 1, "disagree": 0}}, "all methods": {"on_each_member's_sign": {"agree": 2, "disagree": 0}, "on_each_pair's_order": {"agree": 0, "disagree": 0, "too_close_to_tell": 1}}, "HSE06-D3(BJ) against r²SCAN+rVV10": {"on_each_member's_sign": {"agree": 2, "disagree": 0}, "on_each_pair's_order": {"agree": 1, "disagree": 0}, "mean_difference": 0.08, "mean_absolute_difference_as_percent_of_the_mean_size": 4.5, "mean_absolute_difference_in_changes_between_members_as_percent_of_their_mean_size": 18.2}, "rev-vdW-DF2 against r²SCAN+rVV10": {"on_each_member's_sign": {"agree": 2, "disagree": 0}, "on_each_pair's_order": {"agree": 1, "disagree": 0}, "mean_difference": -0.18, "mean_absolute_difference_as_percent_of_the_mean_size": 10.1, "mean_absolute_difference_in_changes_between_members_as_percent_of_their_mean_size": 36.4}, "ωB97M-V against r²SCAN+rVV10": {"on_each_member's_sign": {"agree": 2, "disagree": 0}, "on_each_pair's_order": {"agree": 1, "disagree": 0}, "mean_difference": 0.215, "mean_absolute_difference_as_percent_of_the_mean_size": 12.1, "mean_absolute_difference_in_changes_between_members_as_percent_of_their_mean_size": 77.3}, "CCSD(T) on a cluster against r²SCAN+rVV10": {"on_each_member's_sign": {"agree": 2, "disagree": 0}, "on_each_pair's_order": {"agree": 1, "disagree": 0}, "mean_difference": 0.2, "mean_absolute_difference_as_percent_of_the_mean_size": 11.2, "mean_absolute_difference_in_changes_between_members_as_percent_of_their_mean_size": 63.6}, "RPBE against r²SCAN+rVV10": {"on_each_member's_sign": {"agree": 2, "disagree": 0}, "on_each_pair's_order": {"agree": 0, "disagree": 0, "too_close_to_tell": 1}, "mean_difference": -0.18, "mean_absolute_difference_as_percent_of_the_mean_size": 10.1, "mean_absolute_difference_in_changes_between_members_as_percent_of_their_mean_size": 90.9}}}, {"quantity": "the reaction energy, in eV", "methods_and_checks": ["Plane-wave PAW DFT on slabs in the DFT code, with no zero-point terms. A learned potential proposed the structures, r²SCAN+rVV10 converged them, and any other method is a single point on those. This sort of step missed our check against measurements. Against 6 measured barriers to the desorption of H₂ from Si, Ge and diamond, and of HCl and HBr from Ge, with zero-point terms added and the lowest of our mechanisms for each, r²SCAN+rVV10 was off by 0.33 eV on average (15% of their mean size), and too high in 4. On the same structures the error was 0.34 eV (15%) in HSE06-D3(BJ), 0.43 eV (19%) in rev-vdW-DF2, 0.49 eV (21%) in RPBE. Of 8 differences over 0.3 eV between those cases, r²SCAN+rVV10 had the right sign in 8, and was off by 0.63 eV (39%) on average. Most of the references rest on desorption peaks with an assumed prefactor, and are uncertain by about 15%. The largest misses, on diamond, are each for one mechanism. RPBE has no dispersion term, so can put a state that dispersion binds, as it does a large adsorbed molecule, far too high. The methods' agreement is therefore also counted without it. A value “on a cluster” is a hybrid's on the slab, corrected to the named method on a cluster that is cut from it, and so isn't independent of that hybrid's."], "members": [{"member": "Cl* + H* → HCl(g), with both atoms from the first of two neighbouring top atoms that aren't dimerised (GeH–Cl and GeH–H)", "r²SCAN+rVV10": 1.49, "CCSD(T) on a cluster": 1.6, "HSE06-D3(BJ)": 1.49, "rev-vdW-DF2": 1.23, "RPBE": 0.84, "ωB97M-V": 1.6}, {"member": "H* + H* → H₂(g), with both atoms from the first of two neighbouring top atoms that aren't dimerised (GeH–H and GeH–H)", "note": "Its own record lists a doubt.", "r²SCAN+rVV10": 0.95, "CCSD(T) on a cluster": 1.17, "HSE06-D3(BJ)": 0.98, "rev-vdW-DF2": 0.67, "RPBE": 0.48, "ωB97M-V": 1.13}], "agreement": {"margin": 0.03, "all methods but CCSD(T) on a cluster and RPBE": {"on_each_member's_sign": {"agree": 2, "disagree": 0}, "on_each_pair's_order": {"agree": 1, "disagree": 0}}, "all methods": {"on_each_member's_sign": {"agree": 2, "disagree": 0}, "on_each_pair's_order": {"agree": 1, "disagree": 0}}, "HSE06-D3(BJ) against r²SCAN+rVV10": {"on_each_member's_sign": {"agree": 2, "disagree": 0}, "on_each_pair's_order": {"agree": 1, "disagree": 0}, "mean_difference": 0.015, "mean_absolute_difference_as_percent_of_the_mean_size": 1.2, "mean_absolute_difference_in_changes_between_members_as_percent_of_their_mean_size": 5.6}, "rev-vdW-DF2 against r²SCAN+rVV10": {"on_each_member's_sign": {"agree": 2, "disagree": 0}, "on_each_pair's_order": {"agree": 1, "disagree": 0}, "mean_difference": -0.27, "mean_absolute_difference_as_percent_of_the_mean_size": 22.1, "mean_absolute_difference_in_changes_between_members_as_percent_of_their_mean_size": 3.7}, "ωB97M-V against r²SCAN+rVV10": {"on_each_member's_sign": {"agree": 2, "disagree": 0}, "on_each_pair's_order": {"agree": 1, "disagree": 0}, "mean_difference": 0.145, "mean_absolute_difference_as_percent_of_the_mean_size": 11.9, "mean_absolute_difference_in_changes_between_members_as_percent_of_their_mean_size": 13.0}, "CCSD(T) on a cluster against r²SCAN+rVV10": {"on_each_member's_sign": {"agree": 2, "disagree": 0}, "on_each_pair's_order": {"agree": 1, "disagree": 0}, "mean_difference": 0.165, "mean_absolute_difference_as_percent_of_the_mean_size": 13.5, "mean_absolute_difference_in_changes_between_members_as_percent_of_their_mean_size": 20.4}, "RPBE against r²SCAN+rVV10": {"on_each_member's_sign": {"agree": 2, "disagree": 0}, "on_each_pair's_order": {"agree": 1, "disagree": 0}, "mean_difference": -0.56, "mean_absolute_difference_as_percent_of_the_mean_size": 45.9, "mean_absolute_difference_in_changes_between_members_as_percent_of_their_mean_size": 33.3}}}]}